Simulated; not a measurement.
{"formula": "In3HfI7", "space_group": "Cm", "property": "Bader charges", "method": {"name": "r²SCAN+rVV10, with Bader's analysis of the density", "program": "our DFT code", "known_error": "In our tests on over 100 crystals, our DFT code's and VASP's mean charges of an element differed by 0.01 e in the median, and by about 0.3 e at most, in perchlorates, where our DFT code's match a calculation with all the electrons."}, "notes": ["A Bader charge is not an oxidation state: in a salt it's usually smaller, and in an alloy it also counts how the atoms share the space.", "Our own script averages the atoms' charges, and gives any maximum of the density on a bond between two like atoms of a non-metal or metalloid to those atoms.", "The values leave out spin–orbit coupling.", "The remaining notes are on the crystal's structure and ground state.", "The gap of a halide in r²SCAN+rVV10 is typically 25 to 35% too narrow, by our tests."], "caution": "The crystal's structure or ground state is in some doubt; see the notes after the results.", "structure": {"cell": {"a": 12.219, "b": 9.662, "c": 9.032, "beta": 121.36}, "sites": [["In", "2a", 0, 0, 0], ["In", "4b", -0.0153, 0.317, 0.4104], ["Hf", "2a", 0.495, 0, 0.9171], ["I", "2a", 0.3001, 0, -0.0025], ["I", "2a", 0.6807, 0, 0.8188], ["I", "2a", 1.005, 0, 0.3772], ["I", "4b", 0.142, 0.3013, 0.1836], ["I", "4b", 0.3687, 0.2183, 0.6796]], "relaxed_in": "r²SCAN+rVV10", "starting_structure": "a calculated one from the Alexandria database"}, "values": {"mean_charges_e": {"In": 0.66, "Hf": 2.06, "I": -0.57}, "mean_basin_volumes_Å3": {"In": 32.1, "Hf": 14.2, "I": 48.2}}, "ground_state": {"method": "r²SCAN+rVV10", "program": "our DFT code", "energy_above_hull_meV_per_atom": 66, "magnetic_order": "none"}, "notes_on_the_results": {"notes": ["The remaining notes are on the crystal's structure and ground state.", "The crystal's relaxation moved far from the starting structure."]}, "run_times": {"this_property": ["Our DFT code, r²SCAN+rVV10 single point with Bader charges (11 atoms, 100 k-points): 41 s on 16 vCPUs (Intel Xeon)."]}}